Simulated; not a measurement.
{"title": "The residual resistivity of HfN (rock salt) with Cl on sites of N, 2.9 for each 100 of all its sites, which is 6% of its N sites", "composition, at.%": {"Hf": 50.0, "N": 47.1, "Cl": 2.9}, "the perfect crystal": "HfN (rock salt), Fm-3m (225)", "series": ["The residual resistivity of HfN (rock salt) with Cl on sites of N", "The residual resistivity of HfN (rock salt) with defects, about 3 for each 100 of all the crystal's sites", "The residual resistivity of nitrides with Cl on sites of N, about 3 for each 100 of all the crystal's sites"], "method": "The Kubo–Greenwood formula, summed by our own script on the levels and velocities of plane-wave PAW DFT in VASP 6.6.1, in r²SCAN, PBEsol and LDA, all on structures that PBEsol relaxed at 520 eV on 2×2×2 k-points. Each method has one self-consistent run on each cell, on 8 other inequivalent k-points, at 400 eV, with a Gaussian smearing of 0.1 eV and the PBE PAW datasets N, Cl and Hf_pv. The runs have no spin, and no moments were tried. A periodic cell conducts perfectly by itself, so each one's conductivity, as a mean over directions, was summed with an added scattering rate η of 0.1 to 0.5 eV (a Lorentzian's half width), and fitted to 1/(ρ + aη) + cη. The result is the cells' mean ρ, and the extrapolation is our own. The atoms are at rest, so it leaves out phonons, as well as grain boundaries, surfaces, spin–orbit coupling and localisation beyond the cell.", "structures found by": "Three supercells of different shapes each had 104 Hf and 104 N sites. In each, 6 random N atoms were replaced by Cl. Each cell was shaken and relaxed on the learned potential PET-MAD, and PBEsol then relaxed its atoms and its cell. The disorder is frozen in, and wasn't annealed. We didn't calculate whether the crystal would hold so much, or would hold it in this form, so a real film may instead have other defects, clusters or a second phase.", "our tests": "We compared about 680 of our results with about 3 defects for each 100 sites, in PBEsol, with the dilute limit by another method and program, which they needn't match exactly. In hosts with ample carriers, about 530 defects with no spin gave a median of 0.99 times that limit, with four fifths between 0.78 and 1.22 times, and all between 0.3 and 2.5. Another 70 weak scatterers, whose limit is under 5 µΩ·cm, gave 0.8 to 2.3 times, and 34 that were run with spin 0.2 to 1.9. In semimetals and other hosts with few carriers, 46 gave 0.1 to 3.3 times. That leaves out the cases that we call unresolved and ten whose guests lay in another place, and no larger amount was compared. The functionals share these errors, so their spread is no bound on them.", "lab check": "This method narrowly passed its lab check on crystals. r²SCAN (or PBEsol, for three with moments) was off by a factor of 1.32 on average, where our limit for passing is 1.35, against the measured residual resistivities of 21 crystals with 2 to 26% of vacancies or solutes. It gave 0.6 to 1.3 times the measured value, but 3.5 times for one nitride whose perfect crystal is unstable. It put in the right order all ten pairs that differ only in amount, and whose measured values differ by over 20%. None had interstitials or exchanged atoms, and none was of NiAl, TiN, Ru, Mo, Rh or Ir.", "results": {"r²SCAN": {"the residual resistivity, in µΩ·cm": 16.6, "the same from each cell alone, µΩ·cm": [18.6, 16.9, 14.2], "the same from η of 0.2 to 0.6 eV, µΩ·cm": 18.4, "the same for the perfect crystal, which should give zero, µΩ·cm": 0.1, "states at the Fermi level, per eV and atom": 0.31, "the perfect crystal's states there": 0.28}, "PBEsol": {"the residual resistivity, in µΩ·cm": 15.2, "the same from each cell alone, µΩ·cm": [17.1, 15.6, 13.0], "the same from η of 0.2 to 0.6 eV, µΩ·cm": 17.0, "the same for the perfect crystal, which should give zero, µΩ·cm": 0.1, "states at the Fermi level, per eV and atom": 0.32, "the perfect crystal's states there": 0.29}, "LDA": {"the residual resistivity, in µΩ·cm": 15.2, "the same from each cell alone, µΩ·cm": [17.1, 15.7, 12.8], "the same from η of 0.2 to 0.6 eV, µΩ·cm": 17.0, "the same for the perfect crystal, which should give zero, µΩ·cm": 0.1, "states at the Fermi level, per eV and atom": 0.32, "the perfect crystal's states there": 0.29}}, "the methods' range, as % of their mean": 9, "the resistivity over the number of defects for each 100 of all the sites, µΩ·cm": {"r²SCAN": 5.8, "PBEsol": 5.3, "LDA": 5.3}, "each element's rough share of the states at the Fermi level within the atoms' spheres, in r²SCAN, %": {"Hf": 83, "N": 16, "Cl": 1}, "the relaxed cells, in PBEsol": {"density, g/cm³": 13.8, "the perfect crystal's density, g/cm³": 14.1, "swelling over the perfect crystal with as many sites, % by volume (unsure by 0.5 points or more)": 2.7, "the largest principal strain of any cell against the perfect crystal, at equal volumes, % (unsure by up to 2 points)": 0.3, "rms move of the atoms from their sites, Å": 0.1, "shortest and typical distance from an atom of the first element to the nearest of the second, Å": {"Cl–Cl": [2.88, 4.88], "Cl–N": [3.03, 3.13], "Cl–Hf": [2.38, 2.48], "N–N": [3.02, 3.14], "N–Hf": [2.06, 2.24], "Hf–Hf": [2.85, 3.05]}}, "the first cell": {"vectors, Å": [[6.786, -9.051, 6.802], [-11.327, -6.8, 0.0], [4.525, -6.79, -11.341]], "atoms, Å": [["N", -2.38, -18.14, -4.53], ["N", -2.26, -9.05, -9.07], ["N", 6.8, -15.85, -2.27], ["N", 9.05, -13.6, -2.35], ["N", -0.02, -18.13, -2.28], ["N", 2.34, -11.31, -6.82], ["N", 4.52, -9.06, -6.82], ["N", -4.53, -13.61, -6.81], ["N", 2.27, -13.47, -4.64], ["N", 4.54, -11.31, -4.54], ["N", -4.61, -15.87, -4.54], ["N", 2.27, -15.85, -2.28], ["N", 4.53, -13.56, -2.28], ["N", 6.77, -11.31, -2.26], ["N", -2.27, -15.86, -2.27], ["N", -4.52, -9.16, -6.71], ["N", 4.53, -15.76, 0.01], ["N", 6.87, -13.58, 0.0], ["N", -2.28, -18.12, 0.02], ["N", 0.02, -9.05, -6.8], ["N", 2.27, -6.79, -6.82], ["N", -6.88, -11.34, -6.8], ["N", -2.27, -13.58, -4.55], ["N", -0.02, -11.26, -4.55], ["N", 2.26, -9.11, -4.55], ["N", 4.52, -6.78, -4.62], ["N", -4.46, -11.33, -4.53], ["N", 0.01, -13.59, -2.26], ["N", 2.26, -11.32, -2.26], ["N", 4.51, -9.04, -2.27], ["N", -4.55, -13.59, -2.26], ["N", -0.01, -15.83, 0.09], ["N", 4.52, -11.39, 0.0], ["N", -4.55, -15.84, 0.01], ["N", -4.53, -6.79, -4.51], ["N", 4.43, -13.58, 2.28], ["N", 6.78, -11.31, 2.28], ["N", -2.29, -15.77, 2.27], ["N", -2.27, -9.05, -4.53], ["N", -0.02, -6.79, -4.54], ["N", -6.8, -9.05, -4.53], ["N", -2.27, -11.32, -2.19], ["N", -0.01, -9.04, -2.26], ["N", 2.25, -6.77, -2.27], ["N", -6.81, -11.33, -2.26], ["N", -2.28, -13.58, 0.0], ["N", -0.01, -11.31, 0.0], ["N", 2.24, -8.97, 0.01], ["N", -4.54, -11.31, 0.0], ["N", 0.0, -13.57, 2.27], ["N", 2.25, -11.31, 2.26], ["N", 4.51, -9.05, 2.27], ["N", -4.56, -13.59, 2.25], ["N", -6.81, -6.78, -2.27], ["N", 2.25, -13.58, 4.61], ["N", 4.53, -11.33, 4.54], ["N", -4.54, -15.87, 4.53], ["N", -4.54, -9.05, -2.25], ["N", -2.28, -6.79, -2.26], ["N", 0.0, -4.53, -2.26], ["N", -9.06, -9.07, -2.27], ["N", -2.28, -9.03, -0.01], ["N", -0.1, -6.8, -0.01], ["N", 2.26, -4.53, 0.09], ["N", -6.8, -8.98, 0.0], ["N", -2.27, -11.32, 2.18], ["N", 0.0, -9.04, 2.25], ["N", 2.25, -6.79, 2.28], ["N", -6.81, -11.34, 2.26], ["N", -2.29, -13.57, 4.55], ["N", -0.02, -11.3, 4.53], ["N", 2.27, -9.06, 4.53], ["N", 4.52, -6.81, 4.6], ["N", -0.01, -18.13, -6.8], ["N", -6.8, -4.54, -0.07], ["N", 6.86, -18.09, -4.53], ["N", 9.05, -15.88, -4.55], ["N", -0.03, -20.5, -4.55], ["N", -4.52, -6.79, 0.0], ["N", -2.27, -4.54, 0.0], ["N", -0.01, -2.27, 0.0], ["N", -9.07, -6.86, 0.0], ["N", -4.54, -9.05, 2.18], ["N", -2.27, -6.78, 2.25], ["N", 0.01, -4.53, 2.27], ["N", -4.54, -15.87, -9.07], ["N", 2.27, -15.84, -6.82], ["N", 4.54, -13.57, -6.81], ["N", 6.77, -11.33, -6.81], ["N", -2.26, -15.95, -6.79], ["N", 4.64, -15.82, -4.55], ["N", 6.79, -13.59, -4.54], ["N", -2.28, -13.58, -9.07], ["N", 0.0, -11.31, -9.08], ["N", 2.28, -9.06, -9.08], ["N", 4.54, -6.82, -9.08], ["N", -4.53, -11.33, -9.09], ["N", 0.0, -13.59, -6.81], ["Cl", 0.04, -15.92, -4.53], ["Cl", -2.25, -11.35, -6.8], ["Cl", 2.26, -13.58, -0.01], ["Cl", 2.26, -4.51, -4.53], ["Cl", 4.5, -6.78, -0.01], ["Cl", 2.19, -18.05, -4.54], ["Hf", 6.77, -13.59, -6.81], ["Hf", 2.24, -20.58, -4.54], ["Hf", 4.72, -18.1, -4.54], ["Hf", 6.8, -15.83, -4.54], ["Hf", 9.03, -13.63, -4.54], ["Hf", -0.03, -13.55, -9.07], ["Hf", 2.27, -11.31, -9.09], ["Hf", 4.54, -9.07, -9.08], ["Hf", -2.28, -18.11, -6.81], ["Hf", 0.03, -15.87, -7.04], ["Hf", 2.27, -13.59, -6.83], ["Hf", 4.52, -11.31, -6.81], ["Hf", -0.28, -18.39, -4.54], ["Hf", 2.52, -15.6, -4.55], ["Hf", 4.55, -13.56, -4.55], ["Hf", 6.78, -11.34, -4.54], ["Hf", 0.0, -20.4, -2.28], ["Hf", 2.26, -18.12, -2.04], ["Hf", 4.52, -15.84, -2.27], ["Hf", 6.78, -13.58, -2.28], ["Hf", -4.53, -13.59, -9.06], ["Hf", -2.28, -11.3, -9.29], ["Hf", 0.0, -9.07, -9.06], ["Hf", 2.27, -6.82, -9.08], ["Hf", -4.55, -15.86, -6.82], ["Hf", -2.26, -13.84, -6.8], ["Hf", 0.23, -11.31, -6.84], ["Hf", 2.27, -9.04, -6.84], ["Hf", 4.51, -6.81, -6.81], ["Hf", -2.48, -15.86, -4.52], ["Hf", -0.03, -13.38, -4.55], ["Hf", 2.27, -11.29, -4.53], ["Hf", 4.54, -9.06, -4.54], ["Hf", -2.29, -18.1, -2.26], ["Hf", 0.02, -15.85, -2.03], ["Hf", 2.26, -13.59, -2.5], ["Hf", 4.51, -11.31, -2.27], ["Hf", -0.04, -18.13, 0.02], ["Hf", 2.26, -16.05, 0.02], ["Hf", 4.74, -13.57, -0.01], ["Hf", 6.81, -11.31, 0.01], ["Hf", -4.74, -11.36, -6.83], ["Hf", -2.23, -8.85, -6.8], ["Hf", 0.03, -6.79, -6.8], ["Hf", 9.05, -13.59, -0.23], ["Hf", -4.52, -13.59, -4.55], ["Hf", -2.29, -11.31, -4.3], ["Hf", -0.03, -9.06, -4.54], ["Hf", 2.24, -7.0, -4.54], ["Hf", -4.57, -15.85, -2.25], ["Hf", -2.26, -13.61, -2.29], ["Hf", 0.02, -11.32, -2.25], ["Hf", 2.26, -9.03, -2.26], ["Hf", 4.5, -6.78, -2.51], ["Hf", -2.29, -15.87, -0.01], ["Hf", -0.22, -13.56, 0.01], ["Hf", 2.25, -11.09, 0.0], ["Hf", 4.53, -9.26, 0.0], ["Hf", -2.28, -17.88, 2.29], ["Hf", 0.0, -15.84, 2.28], ["Hf", 2.25, -13.58, 2.49], ["Hf", 4.51, -11.31, 2.27], ["Hf", -6.59, -11.31, -4.51], ["Hf", -4.52, -9.05, -4.51], ["Hf", -2.28, -6.79, -4.52], ["Hf", -0.21, -4.53, -4.52], ["Hf", -4.56, -11.33, -2.24], ["Hf", -2.27, -9.04, -2.27], ["Hf", -0.01, -6.77, -2.29], ["Hf", 2.26, -4.52, -2.03], ["Hf", -4.34, -13.58, 0.0], ["Hf", -2.29, -11.28, 0.0], ["Hf", -0.03, -9.06, 0.0], ["Hf", 2.02, -6.8, 0.01], ["Hf", -4.57, -15.84, 2.26], ["Hf", -2.28, -13.59, 2.29], ["Hf", 0.01, -11.32, 2.26], ["Hf", 2.27, -9.03, 2.28], ["Hf", 4.51, -6.8, 2.49], ["Hf", -2.28, -15.86, 4.54], ["Hf", -0.04, -13.55, 4.55], ["Hf", 2.26, -11.31, 4.53], ["Hf", 4.54, -9.08, 4.53], ["Hf", -6.82, -9.06, -2.28], ["Hf", -4.55, -6.79, -2.25], ["Hf", -2.26, -4.53, -2.25], ["Hf", 0.02, -2.29, -2.28], ["Hf", -6.78, -11.09, 0.0], ["Hf", -4.53, -9.04, 0.0], ["Hf", -2.28, -6.79, 0.0], ["Hf", -0.03, -4.52, 0.01], ["Hf", -4.56, -11.35, 2.25], ["Hf", -2.26, -9.04, 2.25], ["Hf", 0.0, -6.78, 2.27], ["Hf", 2.27, -4.55, 2.27], ["Hf", -4.53, -13.6, 4.52], ["Hf", -2.27, -11.3, 4.3], ["Hf", 0.0, -9.06, 4.51], ["Hf", -9.08, -9.05, 0.0], ["Hf", -6.78, -6.81, -0.01], ["Hf", -4.52, -4.53, 0.0], ["Hf", -2.26, -2.28, 0.01], ["Hf", -0.02, -0.02, 0.0], ["Hf", -6.81, -9.06, 2.27]]}, "run_times": ["relaxations with the learned potential PET-MAD, and not DFT, 4 runs (208 atoms): 17 to 48 s each on 4 vCPUs (AMD EPYC, Intel Xeon).", "PBEsol relaxation, in VASP, 4 runs (208 atoms): 1,002 to 4,193 s each on 32 vCPUs (AMD EPYC, Intel Xeon).", "r²SCAN single point with optical matrix elements, in VASP, 6 runs (208 atoms): 1,180 to 3,815 s each on 32 vCPUs (AMD EPYC, Intel Xeon).", "PBEsol single point with optical matrix elements, in VASP, 6 runs (208 atoms): 1,221 to 2,589 s each on 32 vCPUs (AMD EPYC, Intel Xeon).", "LDA single point with optical matrix elements, in VASP, 6 runs (208 atoms): 1,172 to 2,756 s each on 32 vCPUs (AMD EPYC)."]}